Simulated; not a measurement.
{"formula": "Y6NiSn2", "space_group": "P-62m", "property": "magnetic ground state among collinear orders", "method": {"name": "r²SCAN", "program": "dft", "known_error": "On metals with no moment on V to Ni or in an f shell in our tests, it told rightly whether a magnet has a net moment or is an antiferromagnet in 4 of 7, gave moments to 7 of 18 that have no magnetic order, and made weak magnets' moments several times too large. Its competing phases and elements may have used any of our builds. Put on one zero, their energies agreed within 0.13 meV per atom in nine of ten, but about one magnetic run in fifty ended in another state."}, "notes": ["The moments are spins alone, and a site's is that within a sphere whose radius is about 0.4 of its atom's shortest bond.", "A label such as Y1 counts that element's sites, in the structure's order.", "The values with spin–orbit coupling rest on a further run, with no atom moved and the spins started along c. All the others leave it out.", "The polarisation is averaged over about 0.1 eV.", "Moments that are too large can reverse the polarisation's sign, as they do in iron.", "In our tests r²SCAN made most magnetic metals' net moments too large, a few by over half. A weak moment can be several times too large, and even a large one may not be real."], "caution": "Some of these results are doubtful; see the notes after them.", "values": {"magnetic_order": "ferromagnetic", "kind_of_order_is_decided_in_this_method": true, "net_moment_μB_per_formula_unit": 3.56, "magnetisation_T": 0.17, "site_moments_μB": {"Y1": 0.32, "Y2": 0.15, "Ni": 0.15, "Sn": -0.06}, "spin_polarisation_at_fermi_level_percent": 57, "with_spin_orbit": {"sizes_of_spin_moments_μB": {"Y": {"from": 0.15, "to": 0.31}}, "net_spin_moment_μB_per_formula_unit": 3.46}, "without_it_on_the_same_k_points": {"sizes_of_spin_moments_μB": {"Y": {"from": 0.15, "to": 0.31}}, "net_spin_moment_μB_per_formula_unit": 3.45}, "list_of_orders": [{"order": "parallel spins (0.3 μB on only half of the Y)", "energy_meV_per_magnetic_atom": 0}, {"order": "parallel spins (0.2 μB on only half of the Y)", "energy_meV_per_magnetic_atom": 46}, {"order": "spins opposed in none of the Y1–Y1 pairs at 3.99 Å and 2/3 of the Y2–Y2 pairs at 5.69 Å (0.2 μB on only 1/3 of the Y)", "energy_meV_per_magnetic_atom": 63}]}, "structure": {"cell": {"a": 8.447, "c": 3.992}, "sites": [["Y", "3f", 0.4048, 0, 0], ["Y", "3g", 0.7606, 0, 0.5], ["Ni", "1a", 0, 0, 0], ["Sn", "2d", "1/3", "2/3", 0.5]], "relaxed_in": "r²SCAN", "starting_structure": "a calculated one from the Alexandria database"}, "ground_state": {"method": "r²SCAN", "program": "dft", "energy_above_hull_meV_per_atom": 41}, "notes_on_the_results": {"notes": ["By their coarse meshes of k-points, the list's energies can be several meV off.", "This is the lowest state found from eight collinear starts. The list's distances and energies, per magnetic atom, are from rougher runs with fewer k-points, on the structure relaxed from parallel spins. With the two compared states relaxed and with the full k-points, the best other state (spins opposed in none of the Y1–Y1 pairs at 3.99 Å and all of Y2–Y2 at 5.69 Å) lies 60 meV per magnetic atom higher. Most of the moment lies outside the spheres of the atoms that count as magnetic, so these energies aren't couplings between those atoms' spins. The list leaves out further states, from +77 up. The atoms that count as magnetic here are half of the Y."]}}